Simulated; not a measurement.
{"material": "5 layers of WSe₂, stacked as AbA BcB CbC BaB AcA", "series": ["5 layers of WSe₂: the stacking changes"], "method": "Plane-wave PAW DFT in VASP, with static nuclei and a dipole correction, for a free-standing stack. It's relaxed in r²SCAN+rVV10 at 380 eV and 12×12 k-points, and again in each of rev-vdW-DF2, optB86b-vdW and LDA, on that method's own lattice. The lattice is the lone layer's. HSE06-D3(BJ) gives single points on the r²SCAN+rVV10 structures, at 350 eV and 6×6 k-points. Levels are generalised Kohn–Sham ones, on the mesh and the lines of symmetry, or for HSE06 on its mesh and at the main method's edges and valleys. Spin–orbit coupling is left out unless it's named, and starts with spin were tried in r²SCAN+rVV10. Each layer's type of structure is assumed, and it may never have been made in that form. The stacking is chosen, and keeps its threefold symmetry. It needn't be the lowest. The FFT grids are set by hand, so that compared runs share them, and VASP warns wherever one is under its accurate size.", "definitions": "A stacking's letters are its planes' sites from the bottom, with capitals for the anions and a space between layers. Two layers are parallel if the sites run the same way from the first plane of each to its second. The binding energy is against the layers alone on the same lattice, per area of one interface, and a spacing is between the facing planes of atoms. The potential's step is the electrostatic potential in the vacuum above less that below, and so is positive where the dipole points up. An electron's vacuum level is that much higher below than above. The polarisation is the dipole per area, which is ε₀ times the step. The moved electrons are those that cross the middle of a gap as the layers are put together.", "known_errors": ["Against measurements, r²SCAN+rVV10's mean absolute error, as a share of their mean, is 16% for the steps of BN's and four dichalcogenides' parallel stacks of 2 to 6 layers (chiefly Wang et al., arXiv:2108.07659, and Cao et al., arXiv:2407.20303; 14 values, mostly too low; 18% in changes between like cases, with 13 of 16 the right way; mark met); 0.3% for hexagonal layers' lattice constants, against their bulk crystals' (11 values, mostly too high; 2.2% in changes between like cases, with 53 of 53 the right way; mark met); 1.6% for the distances between layers' middles, against their bulk crystals' (13 values, mostly too high; 3.4% in changes between like cases, with 67 of 67 the right way; mark met). The marks are our own, and were set beforehand.", "r²SCAN+rVV10's steps are 10% off measured ones in bilayers and 20% in thicker stacks, for BN and dichalcogenides. It puts MoS₂'s above those of WS₂, MoSe₂ and WSe₂, where the one study of all four puts it lowest.", "The LDA has no long-range dispersion. Its binding energies in an early sample of bilayers differ from r²SCAN+rVV10's by 34% (144 cases, mostly below, and 50% at worst).", "Band edges and gaps weren't checked against measurements. These methods' gaps, HSE06's included, are usually under a free layer's quasiparticle gap."], "layers": [{"layer": "WSe₂", "structure": "trigonal prismatic (H)", "r²SCAN+rVV10": {"own_lattice_constant_A": 3.303, "strain_percent": 0.0, "size_of_its_own_step_V": 0.0}}], "each_layer_against_the_one_below": ["parallel", "antiparallel", "parallel", "parallel"], "lattice_constant_A": {"r²SCAN+rVV10": 3.303, "rev-vdW-DF2": 3.299, "optB86b-vdW": 3.297, "LDA": 3.252}, "binding_energy_meV_per_A2": {"r²SCAN+rVV10": 22.05, "LDA": 12.69}, "spacings_from_the_bottom_A": {"r²SCAN+rVV10": [3.279, 3.258, 3.272, 3.279], "rev-vdW-DF2": [3.185, 3.178, 3.186, 3.185], "optB86b-vdW": [3.198, 3.188, 3.198, 3.198], "LDA": [3.08, 3.072, 3.089, 3.08]}, "potential's_step_mV": {"r²SCAN+rVV10": -144.5, "rev-vdW-DF2": -159.8, "optB86b-vdW": -152.4, "LDA": -198.4, "HSE06-D3(BJ)": -135.9}, "methods_agree_on_its_sign": "yes", "polarisation_pC_per_m": {"r²SCAN+rVV10": -1.279, "rev-vdW-DF2": -1.415, "optB86b-vdW": -1.349, "LDA": -1.757, "HSE06-D3(BJ)": -1.203}, "rise_of_the_mean_potential_at_the_atoms_from_each_layer_to_the_next_mV": {"r²SCAN+rVV10": [-39.4, -0.9, -48.3, -54.5], "rev-vdW-DF2": [-41.9, -1.5, -52.5, -62.0], "rev-vdW-DF2 with spin–orbit coupling": [-41.6, -1.8, -51.8, -61.3], "optB86b-vdW": [-40.3, -1.5, -50.2, -58.5], "LDA": [-50.8, -2.5, -64.4, -77.8], "HSE06": [-36.5, -0.9, -45.5, -51.9]}, "electrons_moved_up_across_each_gap_1e12_per_cm2": {"r²SCAN+rVV10": [1.34, -0.03, 1.45, 1.49]}, "gap_eV": {"r²SCAN+rVV10": 1.224, "rev-vdW-DF2": 1.03, "rev-vdW-DF2 with spin–orbit coupling": 0.902, "optB86b-vdW": 1.057, "LDA": 0.938, "HSE06": 1.619}, "valence_and_conduction_edges_against_the_vacuum_above_eV": {"r²SCAN+rVV10": [-5.139, -3.915], "rev-vdW-DF2": [-5.166, -4.136], "rev-vdW-DF2 with spin–orbit coupling": [-5.085, -4.183], "optB86b-vdW": [-5.126, -4.069], "LDA": [-5.16, -4.222], "HSE06": [-5.311, -3.692]}, "their_places": {"r²SCAN+rVV10": ["Γ, with 2%, 12%, 31%, 41% and 14% on the layers from the bottom", "0.53 of the way from Γ to K, with 16%, 34%, 35%, 13% and 3% on the layers from the bottom"], "rev-vdW-DF2 with spin–orbit coupling": ["K, with 0%, 0%, 0%, 1% and 99% on the layers from the bottom", "0.56 of the way from Γ to K, with 13%, 24%, 38%, 20% and 5% on the layers from the bottom"], "HSE06": ["Γ, with 2%, 14%, 32%, 39% and 13% on the layers from the bottom", "0.53 of the way from Γ to K, with 15%, 34%, 35%, 14% and 3% on the layers from the bottom"]}, "r²SCAN+rVV10_structure": {"cell_A": [[2.8606, -1.6516, 0.0], [2.8606, 1.6516, 0.0], [0.0, 0.0, 44.0]], "fractional_positions": {"Se": "0.0000 0.0000 0.1618; 0.0000 0.0000 0.2376; 0.3333 0.3333 0.3121; 0.3333 0.3333 0.3879; 0.6667 0.6667 0.4620; 0.6667 0.6667 0.5378; 0.3333 0.3333 0.6122; 0.3333 0.3333 0.6880; 0.0000 0.0000 0.7625; 0.0000 0.0000 0.8383", "W": "0.3333 0.3333 0.1997; 0.6667 0.6667 0.3500; 0.3333 0.3333 0.4999; 0.0000 0.0000 0.6500; 0.6667 0.6667 0.8004"}}, "run_times": ["r²SCAN+rVV10 relaxation in VASP, 3 runs (3 atoms): 64 to 112 s each on 8 vCPUs (AMD EPYC).", "r²SCAN+rVV10 relaxation in VASP (15 atoms): 800 s on 16 vCPUs (AMD EPYC).", "r²SCAN+rVV10 single point and bands in VASP (15 atoms): 364 s on 32 vCPUs (AMD EPYC).", "rev-vdW-DF2 relaxation in VASP, 2 runs (3 atoms): 71 to 74 s each on 8 vCPUs (AMD EPYC).", "rev-vdW-DF2 relaxation in VASP (15 atoms): 324 s on 16 vCPUs (Intel Xeon).", "rev-vdW-DF2 single point and bands in VASP (15 atoms): 256 s on 16 vCPUs (AMD EPYC).", "rev-vdW-DF2 single point and bands with spin–orbit coupling in VASP (15 atoms): 1,069 s on 32 vCPUs (AMD EPYC).", "optB86b-vdW relaxation in VASP, 2 runs (3 atoms): 71 to 81 s each on 8 vCPUs (AMD EPYC, Intel Xeon).", "optB86b-vdW relaxation in VASP (15 atoms): 356 s on 16 vCPUs (AMD EPYC).", "optB86b-vdW single point and bands in VASP (15 atoms): 251 s on 16 vCPUs (Intel Xeon).", "LDA relaxation in VASP, 2 runs (3 atoms): 26 to 29 s each on 8 vCPUs (AMD EPYC).", "LDA relaxation in VASP (15 atoms): 316 s on 16 vCPUs (AMD EPYC).", "LDA single point and bands in VASP (15 atoms): 196 s on 16 vCPUs (Intel Xeon).", "r²SCAN+rVV10 single points with spin in VASP (15 atoms): 1,610 s on 16 vCPUs (AMD EPYC).", "r²SCAN+rVV10 single points of the layers, together and alone, in VASP (15 atoms): 549 s on 16 vCPUs (Intel Xeon).", "HSE06-D3(BJ) single point in VASP (15 atoms): 1,170 s on 32 vCPUs (AMD EPYC)."]}